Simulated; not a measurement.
{"formula": "ZnPdF6", "space_group": "R-3", "property": "electronic permittivity and Born charges", "method": {"name": "HSE06 perturbation theory, with the ions held, on the structure from r²SCAN", "program": "dft", "known_error": "In our tests of HSE06 on 19 crystals without moments, the electronic permittivity was typically 2% from the measured one, and at worst 35% too low."}, "notes": ["The indices and the reflectance, at normal incidence, hold well below the gap and above the vibrations, and the polarisability is by Clausius and Mossotti's relation. A single permittivity is a mean over directions, and the single index and the reflectance follow from the mean electronic permittivity. The principal indices are listed lowest first, and the birefringence is their spread.", "Tensors have x along a and y in the plane of a and b, and a Born tensor is that of the atom at its site's listed position, with a row for each direction of the field.", "The structure's stability wasn't tested in HSE06.", "The remaining notes are on the crystal's structure and ground state.", "In our tests on compounds of Rh, Ir, Pd, Pt or Au with oxygen or a halogen, the gap in r²SCAN was typically 30 to 50% narrower than HSE06's, which may itself be too wide."], "values": {"electronic_permittivity": 3.05, "refractive_index": 1.75, "principal_refractive_indices": [1.734, 1.734, 1.774], "birefringence": 0.041, "reflectance_below_the_gap": 0.074, "electronic_polarisability_Å3_per_formula_unit": 9.38, "electronic_permittivity_tensor": [[3.01, 0, 0], [0, 3.01, 0], [0, 0, 3.15]], "born_charges_e": [{"site": "Zn", "mean": 2.82, "tensor": [[2.68, -0.57, 0], [0.57, 2.68, 0], [0, 0, 3.09]]}, {"site": "Pd", "mean": 3.29, "tensor": [[3.28, 0.39, 0], [-0.39, 3.28, 0], [0, 0, 3.31]]}, {"site": "F", "mean": -1.02, "tensor": [[-1.03, -0.45, 0.62], [-0.51, -0.96, 0.55], [0.6, 0.54, -1.07]]}]}, "structure": {"cell": {"a": 4.954, "c": 13.646}, "sites": [["Zn", "3a", 0, 0, 0], ["Pd", "3b", 0, 0, 0.5], ["F", "18f", 0.0102, 0.3594, 0.2485]], "relaxed_in": "r²SCAN", "starting_structure": "a measured one from the Crystallography Open Database"}, "ground_state": {"method": "r²SCAN", "program": "dft", "energy_above_hull_meV_per_atom": 0, "magnetic_order": "none"}, "run_times": {"this_property": ["HSE06 single point (8 atoms, 4×4×4 k-mesh): 7 s on 16 vCPUs (AMD EPYC).", "HSE06 DFPT permittivity and Born charges with their ground state (8 atoms, 4×4×4 k-mesh, 4×4×4 k-mesh for the field's response in a reduced basis, 3×3×3 k-mesh for the exact exchange in that response): 4.8 min on 16 vCPUs (AMD EPYC).", "Together these used 78 vCPU-minutes."]}}